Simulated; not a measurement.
{"formula": "Cd2Ge2As3P", "space_group": "C2", "property": "surface energy and band edges", "of": {"face": "(1 1 0)", "terminations": ["As, with Ge at 0.53 Å beneath it as cut", "Cd, with As at 0.58 Å beneath it as cut"]}, "method": {"name": "r²SCAN+rVV10 on a slab", "program": "dft"}, "notes": ["The cut breaks 8.1 Cd–As (2.62 to 2.64 Å) and 2.7 Ge–As (2.43 Å) bonds per nm², for the two new faces together.", "The slab's two sides differ, so its energy and stress are their means, and any pair of numbers is in the order of the terminations.", "The slab is bare and stoichiometric. A learned potential (PET-OMat) chose its cut."], "caution": "Some of these results are doubtful; see the notes after them.", "structure": {"cell": {"a": 12.538, "b": 5.921, "c": 5.879, "beta": 117.47}, "sites": [["Cd", "4c", 0.1205, 0, 0.8608], ["Ge", "4c", 0.1236, 0.5125, 0.3781], ["As", "2a", 0, 0.2878, 0], ["As", "4c", 0.2505, 0.2608, 0.7244], ["P", "2b", 0, 0.7225, 0.5]], "relaxed_in": "r²SCAN+rVV10", "starting_structure": "a calculated one from the Open Quantum Materials Database", "slab": {"atoms": 32, "thickness_A": 20.9, "surface_cell": {"a": 5.88, "b": 6.93, "gamma": 114.7}}}, "values": {"mean_surface_energy_J_per_m2": null, "ionisation_energy_eV": null, "electron_affinity_eV": null}, "ground_state": {"method": "r²SCAN+rVV10", "program": "dft", "energy_above_hull_meV_per_atom": 2, "magnetic_order": "none"}, "notes_on_the_results": {"notes": ["As cut, the slab has an electric field inside, from a polar cut or from charge that passes between its sides, and it wasn't relaxed. Another termination of this face needn't have one. Such a field tilts a slab's levels, and makes its energy depend on its thickness. So its figures are unreliable, and none is given as a value.", "The remaining notes are on the crystal's structure and ground state.", "In r²SCAN+rVV10, a gap as narrow as this crystal's is often half the real one, or less."], "on_the_method": {"known_error": "None applies, since it gives no value."}}, "run_times": {"this_property": ["The learned potential PET-OMat, first guess at the structure, which DFT may not use (8 atoms): 8 s on 4 vCPUs (Intel Xeon).", "The learned potential PET-OMat, screening and relaxations of candidate slabs, 3 runs (at most 128 atoms): from 54 s (1 face) to 3.7 min (15 faces) on 16 vCPUs, summing to 5.7 min.", "r²SCAN+rVV10 single point, 24 runs: from 19 s (24 atoms, 9 k-points, cell with vacuum) to 5.7 min (64 atoms, 40 k-points, cell with vacuum) on 16 vCPUs (Intel Xeon), summing to 48 min.", "r²SCAN+rVV10 single point, 2 runs (8 atoms, 175 k-points): 43 to 48 s each on 4 vCPUs (Intel Xeon).", "r²SCAN+rVV10 single point, 2 runs: 28 s (8 atoms, 225 k-points) and 73 s (16 atoms, 105 k-points) on 4 vCPUs (Intel Xeon 6975P-C).", "r²SCAN+rVV10 single point, 2 runs: 23 s (16 atoms, 105 k-points) and 26 s (24 atoms, 25 k-points, cell with vacuum) on 16 vCPUs (AMD EPYC).", "r²SCAN+rVV10 single point (24 atoms, 25 k-points, cell with vacuum): 4 s on one H100 GPU.", "r²SCAN+rVV10 relaxation in a fixed cell, 2 runs (24 atoms, 16 k-points, cell with vacuum): 1.7 min (5 steps) and 4.6 min (7 steps) on 4 vCPUs (Intel Xeon).", "r²SCAN+rVV10 relaxation in a fixed cell, 6 runs (cell with vacuum): from 86 s (48 atoms, 8 k-points, 5 steps) to 7.0 min (64 atoms, 12 k-points, 6 steps) on 16 vCPUs (Intel Xeon), summing to 18 min.", "r²SCAN+rVV10 single point with band energies, 4 runs (cell with vacuum): from 2.9 min (40 atoms, 25 k-points, bands at 20 k-points) to 5.2 min (64 atoms, 15 k-points, bands at 17 k-points) on 16 vCPUs (Intel Xeon), summing to 16 min.", "r²SCAN+rVV10 single point with band energies, 2 runs (8 atoms, bands at 1 k-point): 15 s (75 k-points) and 20 s (5×5×5 k-mesh) on 4 vCPUs (Intel Xeon).", "HSE06 single point with band energies (8 atoms, 75 k-points, bands at 2 k-points): 36 s on 16 vCPUs (AMD EPYC).", "HSE06 single point, 4 runs (cell with vacuum): from 2.1 min (24 atoms, 9 k-points) to 12 min (48 atoms, 6 k-points) on 16 vCPUs (Intel Xeon), summing to 21 min.", "Together these used 30 vCPU-hours and 4 s of an H100.", "These runs were for 6 cuts of its faces together."]}}